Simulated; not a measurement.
{"formula": "Sr3GaN3", "space_group": "P6_3/m", "property": "point defect", "of": {"defect": "Ga on Sr's site"}, "method": {"name": "DD-RSH-CAM supercell at one k-point, with the atoms held where r²SCAN left them after a search in PBEsol, and corrected for its size", "program": "VASP 6.6.1, with our DFT code for the band gap and the permittivities, and pydefect 0.10.1 for the correction"}, "notes": ["Charges from +1 to −1 were calculated, in a supercell of 84 atoms whose images lie 10.8 Å apart. There, at one mean-value k-point, away from Γ, VASP relaxed twelve defect structures with PBEsol, and then, with r²SCAN, the best at each charge that the defect held. A relaxation stops, often at its first step in the second functional, once it is predicted to gain under 4 meV more in the first or 8 meV in the second, and that gain is counted. One that runs out of steps may have up to 50 meV left. The size correction (after Kumagai and Oba) uses a static permittivity of 13.7 to 14.3 by axis.", "Only the nearest neighbours are listed, so longer bonds may be left out.", "A shallow level's depth isn't the hybrid's own, since the model takes its mass and permittivity from the study in r²SCAN."], "structure": {"cell": {"a": 7.57, "c": 5.408}, "sites": [["Sr", "6h", 0.358, 0.0719, 0.25], ["Ga", "2c", "1/3", "2/3", 0.25], ["N", "6h", 0.0956, 0.693, 0.25]], "relaxed_in": "r²SCAN", "starting_structure": "a measured one from the Crystallography Open Database"}, "values": {"host_band_gap_eV": 1.74, "stable_charges": [1, 0], "further_charges_may_be_stable": true, "transition_levels": [{"charges": "+1/0", "above_valence_band_eV": 1.72, "below_conduction_band_eV": 0.02, "kind": "shallow donor"}]}, "ground_state": {"method": "r²SCAN", "program": "our DFT code", "energy_above_hull_meV_per_atom": 0, "magnetic_order": "none"}, "notes_on_the_results": {"notes": ["VASP then ran DD-RSH-CAM on three of the defect's structures and on the perfect cell, with the atoms held. Those are the states that were stable in r²SCAN or might become so, and the hybrid hasn't tested any other charge. The valence-band top is the perfect cell's highest level, moved by r²SCAN's step from its k-point to the true top, and the gap of 1.7 eV is DD-RSH-CAM's by our DFT code. DD-RSH-CAM's share of exact exchange falls from 100% at short range to 16% at long range, which is the inverse of the crystal's electronic permittivity, and is half way between at 0.4 Å.", "As the Fermi level rises through the gap, the defect's charge goes from +1 to 0. (+1/0) is shallow: no deeper state of its electron was found, and a hydrogen-like model with a calculated band mass of 0.24 free-electron masses binds it by roughly 0.017 eV. No negative state was found to be stable in the gap (but no starting structure put a second electron into the first one's distortion).", "Counting from the valence-band top, the study from r²SCAN's energies, in HSE06's gap of 1.4 eV, has (+1/0) at 1.33 eV. That puts (+1/0) 0.10 eV below HSE06's conduction-band bottom. That study's energy at a charge of 0 isn't plain r²SCAN's, whose self-interaction tends to spread a carrier. The trapped electron's energy is taken from its orbital, as calculated in the same structure without that carrier. Not all of that study's levels are settled.", "At a charge of +1, it has 3 N at 1.90 to 1.99 Å and 1 Ga at 2.49 Å, where Sr had 5 N at 2.55 to 2.72 Å and 1 Ga at 2.98 Å (of which 2 N are now 3.54 to 3.66 Å away), and lies 0.9 Å off the site.", "The remaining notes are on the crystal's structure and ground state.", "At its size, the gap in r²SCAN is typically 20 to 40% too narrow, by our tests, and can be under half the real one."], "on_the_method": {"known_error": "This sort of defect wasn't checked systematically, but donors' levels deeper than 0.1 eV were 0.4 eV from measured ones on average, and anion vacancies' 0.2 eV."}}, "run_times": {"this_property": ["Our DFT code, r²SCAN DFPT permittivity and Born charges with their ground state (14 atoms, 96 k-points, further k-points of its own for the field's response): 57 s on 4 vCPUs (AMD EPYC 9R45).", "Our DFT code, RPA@r²SCAN dielectric matrix at one q-point with its ground state (14 atoms, 2 k-points, 1,120 empty bands, 150 eV screening cutoff): 26 s on 16 vCPUs (AMD EPYC).", "Our DFT code, DD-RSH-CAM single point (14 atoms, 80 k-points): 35 s on 16 vCPUs (AMD EPYC).", "Our DFT code, DD-RSH-CAM's screened stand-in single point with band energies (14 atoms, 80 k-points, bands at 1 k-point): 42 s on 16 vCPUs (AMD EPYC).", "Our DFT code, r²SCAN single point (14 atoms, 45 k-points): 5 s on 4 vCPUs (Intel Xeon 6975P-C).", "Our DFT code, HSE06 single point with band energies (14 atoms, 80 k-points, bands at 1 k-point): 49 s on 16 vCPUs (AMD EPYC).", "Our DFT code, r²SCAN single point with band energies (14 atoms, 96 k-points, bands at 4 k-points): 10 s on 4 vCPUs (AMD EPYC).", "Our DFT code, r²SCAN DFPT Γ-point phonons, permittivity and Born charges with their ground state (14 atoms, 96 k-points, further k-points of its own for the field's response): 2.0 min on 4 vCPUs (AMD EPYC 9R45).", "pydefect, finite-size charge corrections, 16 runs: 2 to 7 s each on 4 vCPUs (AMD EPYC), summing to 43 s.", "Its runs, timed or not, include those on the perfect crystal, and the semilocal search for the defect's structures."]}}